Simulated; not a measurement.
{"formula": "CeNi5", "space_group": "P6/mmm", "property": "magnetocrystalline anisotropy and orbital moments", "method": {"name": "r²SCAN with spin–orbit coupling, by second variation with a local stand-in for r²SCAN's exchange–correlation kernel in the spins' response", "program": "dft", "known_error": "Our tests hardly cover such a crystal, and so don't give its error."}, "notes": ["None of the figures below is given as a value, since its Ce has a 4f moment, which semilocal functionals spread into a band, so that in our tests on CeRh₃B₂ and CePd₂Al₃, of three such metals, PBE's easy direction was wrong.", "The finest k-mesh has 5,120 points, with 56 empty bands and a smearing of 0.1 eV.", "The remaining notes are on the crystal's structure and ground state.", "r²SCAN leaves the 4f electron of trivalent Ce at the Fermi level, which can make an insulator a metal. A partly filled 4f shell has several states in r²SCAN, and a calculation can end in one that is up to 0.1 eV per atom above the lowest."], "caution": "The crystal's structure or ground state is in some doubt; see the notes after the results.", "values": {"anisotropy_constant_MJ_per_m3": null}, "structure": {"cell": {"a": 4.846, "c": 3.949}, "sites": [["Ce", "1a", 0, 0, 0], ["Ni", "2c", "1/3", "2/3", 0], ["Ni", "3g", 0.5, 0, 0.5]], "relaxed_in": "r²SCAN", "starting_structure": "a measured one from the Crystallography Open Database"}, "ground_state": {"method": "r²SCAN", "program": "dft", "energy_above_hull_meV_per_atom": 0, "magnetic_order": "ferrimagnetic"}, "notes_on_the_results": {"notes": ["Spin–orbit coupling is added to the collinear state by second variation. In r²SCAN the spin moments within atomic spheres are Ce −0.47, Ni1 0.34, Ni2 0.44 μB. The net spin moment gives μ₀M = 0.16 T. The magnetic atoms are taken to be those of Ce, Ni1 and Ni2.", "The spins come out lying in the plane at right angles to c. Along c they cost 0.054 meV per magnetic atom more, so K = −0.65 MJ/m³, to within about 0.01 from the k-points and their smearing.", "Orbital moments within atomic spheres, in second variation, with the spins along c and then along a, and positive where parallel to the atom's spin: Ce −0.168 and −0.169; Ni1 0.021 and 0.027; Ni2 0.030 and 0.031 μB.", "In the calculated order, spins are parallel out to 2.42 Å, and opposed in all of the Ce–Ni1 pairs at 2.80 Å and in none of the Ni1–Ni1 pairs at 2.80 Å. An element's sites are numbered as they come in the structure. The real crystal's pattern can be another.", "The remaining notes are on the crystal's structure and ground state.", "DFT often gives a metal weak moments that the real one lacks, so this one's may not be real."]}, "run_times": {"this_property": ["r²SCAN single point with force-theorem magnetic anisotropy (6 atoms, 640 k-points, spin-polarised): 55 s on 4 vCPUs (AMD EPYC).", "r²SCAN single point with force-theorem magnetic anisotropy (6 atoms, 640 k-points, 5,120-point k-mesh for the non-self-consistent bands, spin-polarised): 40 s on 16 vCPUs (AMD EPYC).", "pymatgen, Ewald sums of magnetic dipoles: 1 s on 4 vCPUs (AMD EPYC).", "Together these used 14 vCPU-minutes."]}}